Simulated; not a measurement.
{"formula": "SeI2Br6", "space_group": "C2/c", "property": "electric field gradients and quadrupole couplings", "method": {"name": "r²SCAN+rVV10", "program": "dft", "known_error": "In our tests on 74 crystals, 83 quadrupole couplings of various elements lay typically 10% from the measured ones, and within 25% four times in five, though small ones can be far off."}, "notes": ["The gradients are for atoms at rest. Vzz is the tensor's principal value of largest size. A coupling is the size of eQVzz/h, for the isotope's tabulated quadrupole moment Q (Stone, IAEA, INDC(NDS)-0833, 2021). A site's number counts its element's sites in the structure's order.", "Spin–orbit coupling is left out, which can move the gradients at and beside I. In our tests it moved some heavy elements' by next to nothing, and Bi's in Bi₂Se₃ by over half.", "The remaining notes are on the crystal's structure and ground state.", "The gap of a halide in r²SCAN+rVV10 is typically 25 to 35% too narrow, by our tests."], "caution": "The crystal's structure or ground state is in some doubt; see the notes after the results.", "values": {"sites": {"Se": {"Vzz_1e21_V_per_m2": -17.2, "asymmetry": 0.24}, "I": {"Vzz_1e21_V_per_m2": 160, "asymmetry": 0.18, "isotope": "127I", "quadrupole_coupling_size_MHz": 2666, "highest_NQR_line_MHz": 794}, "Br1": {"Vzz_1e21_V_per_m2": 49.4, "asymmetry": 0.05, "Vzz_axis": "towards a neighbouring Se", "isotope": "79Br", "quadrupole_coupling_size_MHz": 369, "highest_NQR_line_MHz": 185}, "Br2": {"Vzz_1e21_V_per_m2": 86.0, "asymmetry": 0.14, "Vzz_axis": "towards a neighbouring Se", "isotope": "79Br", "quadrupole_coupling_size_MHz": 642, "highest_NQR_line_MHz": 322}, "Br3": {"Vzz_1e21_V_per_m2": -50.1, "asymmetry": 0.58, "Vzz_axis": "at 90° to its shortest bond (to I)", "isotope": "79Br", "quadrupole_coupling_size_MHz": 374, "highest_NQR_line_MHz": 197}}}, "structure": {"cell": {"a": 14.019, "b": 12.574, "c": 8.207, "beta": 117.02}, "sites": [["Se", "4e", 0, 0.1989, 0.25], ["I", "8f", 0.1464, 0.4877, 0.2362], ["Br", "8f", 0.1105, 0.2141, 0.5959], ["Br", "8f", 0.1294, 0.0887, 0.2271], ["Br", "8f", 0.1474, 0.3584, 0.9806]], "relaxed_in": "r²SCAN+rVV10", "starting_structure": "a calculated one from the Alexandria database"}, "ground_state": {"method": "r²SCAN+rVV10", "program": "dft", "energy_above_hull_meV_per_atom": 68, "magnetic_order": "none"}, "notes_on_the_results": {"notes": ["By Löwdin's projections, Br1's p orbital along the axis of Vzz holds 1.47 electrons, and the two across it 1.94 each on average; Br2's p orbital along the axis of Vzz holds 1.18 electrons, and the two across it 1.94 each on average; Br3's p orbital along the axis of Vzz holds 1.98 electrons, and the two across it 1.55 each on average. These counts move charge from anions to cations, so they compare only between sites with like neighbours, and to about 0.03 electron. In our tests such counts followed large changes of a gradient, but not always those of about 10%.", "The remaining notes are on the crystal's structure and ground state.", "The crystal's relaxation moved far from the starting structure."]}, "run_times": {"this_property": ["r²SCAN+rVV10 single point with electric field gradients (18 atoms, 75 k-points): 22 s on 16 vCPUs (Intel Xeon).", "r²SCAN+rVV10 single point (18 atoms, 75 k-points): 14 s on 16 vCPUs (AMD EPYC).", "Together these used 9.6 vCPU-minutes."]}}